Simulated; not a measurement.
{"formula": "La2Ni4Ge3Si", "space_group": "P-4m2", "property": "orbital make-up of the electronic states", "method": {"name": "r²SCAN, with Löwdin's projections of the states", "program": "our DFT code", "known_error": "In our tests on 61 crystals, our DFT code and VASP agreed within 0.05 eV on a centre and 1 point on a share nine times in ten, but another choice of orbitals often changes a share by 10 to 60% of itself, and typically moves a centre by 0.1 eV, or by 0.3 for an early metal's d and 0.7 for a metal's p."}, "notes": ["Our DFT code projects the states on free atoms' orbitals, made orthogonal by Löwdin's method, and our own script averages over energy, so counts and shares are approximate.", "A shell's centre is the mean energy of the middle 80% of its filled states, over all its element's atoms, and its marks are the means around their 10% and 90% points. Its count includes its share of the bonds, so a formally empty shell has one too.", "Energies are from the Fermi level, and states are counted down to −12 eV, or −17 for La 5d, Ge 4s, Ge 4p and Si 3p. A shell may have gaps between its marks, so its centre is a mean and needn't be a level. Weight in a distant band can pull a mark far out, and the centre too.", "Densities of states are of both spins, and are converged to about 5%, except beside narrow peaks and in dips. Those at the Fermi level are averaged over about 0.1 eV, so beside a steep edge they take in its tail.", "The rest of the states lies in shells that aren't named, such as most elements' outer s, or in no orbital, as between the atoms. Most metals' empty p shells aren't projected on, so their neighbours' counts and shares take in part of that weight.", "The d shell of La is wide enough to take in part of the neighbours' states, so its weight in the filled states and at the Fermi level can be too high.", "The f shell of La is empty in the free atom, so its count is mixed in from other states, and its weight in the filled states and at the Fermi level depends much on the projection."], "values": {"filled_shells": {"La 5d": {"electrons_per_atom": 2.3, "centre_eV": -2.83, "lower_mark_eV": -8.4, "upper_mark_eV": -0.3}, "La 4f": {"electrons_per_atom": 0.2, "centre_eV": -1.9, "lower_mark_eV": -5.3, "upper_mark_eV": -0.3}, "Ni 3d": {"electrons_per_atom": 8.9, "centre_eV": -2.02, "lower_mark_eV": -3.4, "upper_mark_eV": -0.9}, "Ge 4s": {"electrons_per_atom": 1.4, "centre_eV": -8.9, "lower_mark_eV": -10.4, "upper_mark_eV": -4.8}, "Ge 4p": {"electrons_per_atom": 3.0, "centre_eV": -3.13, "lower_mark_eV": -6.6, "upper_mark_eV": -0.7}, "Si 3p": {"electrons_per_atom": 2.9, "centre_eV": -3.4, "lower_mark_eV": -8.1, "upper_mark_eV": -0.7}}, "states_at_the_fermi_level_per_eV_per_atom": 0.63, "mean_states_per_eV_per_atom_in_ranges_from_the_fermi_level": {"−1.5 to 0 eV": 0.87, "−0.3 to 0 eV": 0.68, "0 to 0.3 eV": 0.54, "0 to 1.5 eV": 0.38}, "shares_at_the_fermi_level_percent": {"Ni 3d": 42, "La 5d": 23, "Ge 4p": 21, "Si 3p": 4, "La 4f": 3, "Ge 4s": 1, "the rest": 6}, "states_at_the_fermi_level_per_eV_per_atom_of_its_element": {"La 5d": 0.72, "La 4f": 0.082, "Ni 3d": 0.65, "Ge 4s": 0.025, "Ge 4p": 0.45, "Si 3p": 0.28}}, "structure": {"cell": {"a": 4.151, "c": 9.759}, "sites": [["La", "2g", 0, 0.5, 0.2519], ["Ni", "1a", 0, 0, 0], ["Ni", "1b", 0.5, 0.5, 0], ["Ni", "2g", 0, 0.5, 0.6186], ["Ge", "1c", 0.5, 0.5, 0.5], ["Ge", "2g", 0, 0.5, 0.874], ["Si", "1d", 0, 0, 0.5]], "relaxed_in": "r²SCAN", "starting_structure": "a calculated one from the Alexandria database"}, "ground_state": {"method": "r²SCAN", "program": "our DFT code", "energy_above_hull_meV_per_atom": 18, "magnetic_order": "none"}, "notes_on_the_results": {"notes": ["Within 1.5 eV of the Fermi level the density of states, per eV and atom and averaged over about 0.1 eV, is highest (1.67) at the lower end of that range. Within 1.5 eV of the Fermi level it is lowest (0.19) at +1.40 eV."]}, "run_times": {"this_property": ["Our DFT code, r²SCAN single point with density of states (10 atoms, 324 k-points, 1,792-point k-mesh for the density of states): 33 s on 16 vCPUs (AMD EPYC)."]}}